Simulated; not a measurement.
{"formula": "Pb2O3", "space_group": "R-3", "property": "point defect", "of": {"defect": "N on O's site"}, "method": {"name": "HSE06 supercell at one k-point, with the atoms held where r²SCAN+rVV10 left them after a search in PBEsol, and corrected for its size", "program": "VASP 6.6.1, with our DFT code for the band gap and the permittivities, and pydefect 0.10.1 for the correction"}, "notes": ["Charges from +3 to −1 were calculated, in a supercell of 60 atoms whose images lie 10.6 Å apart. There, at one mean-value k-point, away from Γ, VASP relaxed 18 defect structures with PBEsol, and then, with r²SCAN+rVV10, the best at each charge that the defect held. A relaxation stops, often at its first step in the second functional, once it is predicted to gain under 4 meV more in the first or 8 meV in the second, and that gain is counted. One that runs out of steps may have up to 50 meV left. The size correction (after Kumagai and Oba) uses a static permittivity of 15.2 to 15.6 by axis.", "The remaining notes are on the crystal's structure and ground state.", "The gap in r²SCAN+rVV10 is typically 20 to 30% too narrow, by our tests."], "caution": "Some of these results are doubtful; see the notes after them.", "structure": {"cell": {"a": 5.712, "c": 17.947}, "sites": [["Pb", "6c", 0, 0, 0.1242], ["Pb", "6c", 0, 0, 0.3381], ["O", "18f", 0.0082, 0.3648, 0.9338]], "relaxed_in": "r²SCAN+rVV10", "starting_structure": "a calculated one from the Open Quantum Materials Database"}, "values": {"host_band_gap_eV": 2.28, "stable_charges": null, "transition_levels": [{"charges": "+3/+2", "above_valence_band_eV": 0.09, "below_conduction_band_eV": 2.19}, {"charges": "+2/0", "above_valence_band_eV": null, "below_conduction_band_eV": null}, {"charges": "0/-1", "above_valence_band_eV": 0.86, "below_conduction_band_eV": 1.42}]}, "ground_state": {"method": "r²SCAN+rVV10", "program": "our DFT code", "energy_above_hull_meV_per_atom": 38, "magnetic_order": "none"}, "notes_on_the_results": {"notes": ["VASP then ran HSE06 on six of the defect's structures and on the perfect cell, with the atoms held. Those are the states that were stable in r²SCAN or might become so, and the hybrid hasn't tested any other charge. The valence-band top is the perfect cell's highest level, moved by r²SCAN's step from its k-point to the true top, and the gap of 2.3 eV is HSE06's by our DFT code. These values leave out spin–orbit coupling, which narrows the ground state's gap by 0.06 eV.", "At a charge of +1 it was run only without spin, between two states that have spin. So a lower state there may have been missed, and the level that skips it isn't settled.", "As the Fermi level rises through the gap, the defect's charge seems to go from +3 to +2, then 0, then −1. (+3/+2) lies 0.09 eV above the valence-band top and 2.19 eV below the conduction-band bottom. (+2/0) isn't settled, and came out 0.82 eV above the valence-band top and 1.45 eV below the conduction-band bottom. It takes more than one electron at once, but there the charge +1 lies 0.09 eV higher, so near that a negative U isn't shown. (0/−1) lies 0.86 eV above the valence-band top and 1.42 eV below the conduction-band bottom.", "Counting from the valence-band top, the study from r²SCAN+rVV10's energies, in the same gap, has (+3/+2) at 0.17 eV; (+2/+1) at 0.63 eV; (+1/0) at 0.75 eV; (0/−1) at 0.91 eV. Not all of that study's levels are settled.", "At a charge of −1, it has 3 Pb at 2.18 to 2.32 Å, where O had 3 Pb at 2.17 to 2.31 Å. At a charge of 0, with one unpaired electron and 58% of the atoms' spin on one N and one Pb, it has 3 Pb at 2.22 to 2.28 Å, where O had 3 Pb at 2.17 to 2.31 Å, and lies 0.4 Å off the site. At a charge of +2, with one unpaired electron and 85% of the atoms' spin on one N and one O, it has 1 O at 1.24 Å and 2 Pb at 2.25 to 2.31 Å, where O had 3 Pb at 2.17 to 2.31 Å (of which 1 Pb is now 4.77 Å away), and lies 2.4 Å off the site, and 2 O atoms have moved 0.8 to 0.9 Å off their sites. At a charge of +3, it has 1 O at 1.20 Å and 2 Pb at 2.30 to 2.36 Å, where O had 3 Pb at 2.17 to 2.31 Å (of which 1 Pb is now 4.68 Å away), and lies 2.4 Å off the site, and 2 O atoms have moved 0.8 Å off their sites.", "At a charge of +1, HSE06 leaves a force of 1.0 eV/Å, net of any in the perfect cell, on an atom of a localised state that misses being stable by 0.09 eV, so that state might gain up to some tenths of an eV by relaxing.", "At a charge of +3, +2 and +1 at least one starting structure didn't settle, or rearranged the whole cell, and is left out. That near the valence-band top, and at so high a charge, (+3/+2) may not lie in the gap at all, given the error of the correction for the cell's size.", "At a charge of +2 and +3 it has moved so far that it is really an interstitial beside a vacancy. Only the nearest neighbours are listed, so longer bonds may be left out.", "The remaining notes are on the crystal's structure and ground state.", "The crystal lies 38 meV per atom above another structure of this formula, one from the Materials Project in space group P2_1/c."], "on_the_method": {"known_error": "Only two deep acceptors' levels were checked, which were 0.06 and 0.13 eV deeper than measured."}}, "run_times": {"this_property": ["Our DFT code, r²SCAN single point, 2 runs (10 atoms): 4 s (4×4×4 k-mesh) and 11 s (245 k-points) on 4 vCPUs (AMD EPYC).", "Our DFT code, r²SCAN single point with band energies, 4 runs (10 atoms): from 5 s (100 k-points, bands at 4 k-points) to 10 s (4×4×4 k-mesh, bands at 72 k-points) on 4 vCPUs (AMD EPYC), summing to 29 s.", "Our DFT code, HSE06 single point with band energies (10 atoms, 4×4×4 k-mesh, bands at 4 k-points): 57 s on 16 vCPUs (AMD EPYC).", "Our DFT code, r²SCAN DFPT Γ-point phonons, permittivity and Born charges with their ground state (10 atoms, 98 k-points, further k-points of its own for the field's response): 32 s on 16 vCPUs (AMD EPYC).", "pydefect, finite-size charge corrections, 38 runs: 2 to 5 s each on 4 vCPUs (AMD EPYC), summing to 1.8 min.", "Its runs, timed or not, include those on the perfect crystal, and the semilocal search for the defect's structures."]}}